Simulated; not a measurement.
{"formula": "Hf2Zr6Co3Au", "space_group": "C222", "property": "altermagnetism and spin splitting", "method": {"name": "r²SCAN", "program": "dft", "known_error": "Its classing of a given order agreed with a second analysis for all 137 antiferromagnets in our tests, so it is as sure as the calculated order and structure."}, "notes": ["The values leave out spin–orbit coupling.", "The remaining notes are on the crystal's structure and ground state.", "r²SCAN puts the magnetic metals Cr, Fe and Co too low in energy beside many of their compounds, so one that has been made can seem unstable, most of all where that element is among its competing phases.", "r²SCAN can give a metal moments that are too large, or that the real one lacks, and can choose the wrong order."], "caution": "The crystal's structure or ground state is in some doubt; see the notes after the results.", "structure": {"cell": {"a": 5.478, "b": 8.999, "c": 9.283}, "sites": [["Hf", "4k", 0.25, 0.25, 0.9224], ["Zr", "4k", 0.25, 0.25, 0.5935], ["Zr", "8l", 0.2445, 0.4201, 0.2338], ["Co", "2a", 0, 0, 0], ["Co", "2b", 0, 0.5, 0], ["Co", "2c", 0.5, 0, 0.5], ["Au", "2d", 0, 0, 0.5]], "relaxed_in": "r²SCAN", "starting_structure": "a calculated one, made by putting other elements into a structure from the Materials Project or the Crystallography Open Database and relaxing it with the learned potential PET-OMat"}, "values": {"is_altermagnet": false, "largest_spin_moment_within_a_sphere_μB": 1.19}, "ground_state": {"method": "r²SCAN", "program": "dft", "energy_above_hull_meV_per_atom": 97, "magnetic_order": "antiferromagnetic", "kind_of_order_is_decided_in_this_method": false}, "notes_on_the_results": {"notes": ["In the calculated order, spins are opposed in all of the Co1–Co2 pairs at 2.74 Å. An element's sites are numbered as they come in the structure. The real crystal's pattern can be another.", "It isn't an altermagnet, since a translation takes one spin's atoms to the other's, which makes the two spins' bands the same at every k-point. None of the orders that were searched is one.", "The remaining notes are on the crystal's structure and ground state.", "The magnetic order is undecided, since the lowest states are too close to rank with confidence."]}}